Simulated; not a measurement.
{"formula": "Sc3RhIn2AlGe2", "space_group": "Amm2", "property": "plasma frequency and Fermi velocity", "method": {"name": "r²SCAN", "program": "The DFT code and BoltzTraP2 26.3.1", "known_error": "In our tests on 28 metals, its plasma frequencies missed the measured ones by 13% in the median and were mostly too high, most of all in the magnets Fe and FeSn, at 1.7 and 2.6 times the measured."}, "notes": ["BoltzTraP2 interpolated the bands from 522 irreducible k-points. The sums over the Fermi surface are at 300 K, without spin–orbit coupling. The plasma frequency is Drude's, unscreened. All electrons are taken to have one mean free path λ, which isn't calculated. Correlations that make electrons heavier are left out."], "values": {"plasma_frequency_eV": 2.66, "rms_fermi_velocity_1e5_m_per_s": 3.9, "resistivity_times_mean_free_path_1e-16_ohm_m2": 28.6, "lowest_plasma_frequency_eV": 2.63, "highest_plasma_frequency_eV": 2.68, "resistivity_times_mean_free_path_along_best_axis_1e-16_ohm_m2": 24.9, "resistivity_times_mean_free_path_along_worst_axis_1e-16_ohm_m2": 31.9}, "structure": {"cell": {"a": 4.102, "b": 12.113, "c": 6.858}, "sites": [["Sc", "2a", 0, 0, 0], ["Sc", "4d", 0, 0.2027, 0.376], ["Rh", "2a", 0, 0, 0.5549], ["In", "4e", 0.5, 0.1244, 0.7015], ["Al", "2b", 0.5, 0, 0.3408], ["Ge", "4e", 0.5, 0.1602, 0.0893]], "relaxed_in": "r²SCAN", "starting_structure": "a calculated one from the Open Quantum Materials Database"}, "ground_state": {"method": "r²SCAN", "program": "dft", "energy_above_hull_meV_per_atom": 45, "magnetic_order": "none"}, "notes_on_the_results": {"notes": ["The plasma frequency is 2.68 eV along b, 2.68 along c and 2.63 along a, with a root mean square of 2.66. On their own k-mesh, these sums have 0.34 states per eV and atom at the Fermi level.", "The resistivity times λ is 24.9 × 10⁻¹⁶ Ω m² along a, 29.8 along c and 31.9 along b, with a harmonic mean of 28.6."]}, "run_times": {"this_property": ["r²SCAN single point with band energies, 5 runs (9 atoms, 288 k-points): from 11 s (bands at 96 k-points) to 22 s (bands at 522 k-points) on 16 vCPUs (AMD EPYC), summing to 84 s.", "BoltzTraP2, band interpolation and Boltzmann transport, 3 runs (9 atoms, 6 bands): from 5 s (96 irreducible k-points) to 6 s (522 irreducible k-points) on 4 vCPUs (AMD EPYC), summing to 16 s.", "Together these used 23 vCPU-minutes."]}}